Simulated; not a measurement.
{"formula": "CeNiNpS4", "space_group": "P2_1/m", "property": "relaxed structure and formation energy", "method": {"name": "r²SCAN", "program": "dft", "known_error": "On compounds of Pa to Cm in our tests, with or without rVV10, it missed over 50 measured formation enthalpies by 0.07 to 0.08 eV per atom and 147 volumes by 2.2% on average."}, "notes": ["A learned potential took the relaxation's first steps, and DFT finished it. No distortion of lower symmetry was looked for, except any that an order of spins or orbitals brings, so the crystal may be unstable against one.", "The values with spin–orbit coupling rest on a further run, with no atom moved and the spins started along c. All the others leave it out. With Pa to Cm we haven't tested the coupling's effect on the formation energy against measurement, and it can differ much between functionals and between programs.", "The hull is built from a list of measured and predicted phases of these elements, in the same method. Most of those were relaxed by a learned potential and then loosely by DFT, which in a few left the potential's cell as it was.", "In our tests the cohesive energies of 22 transition metals missed by 0.4 eV per atom on average, and a compound carries its elements' errors in proportion.", "In our tests the cohesive energies of Th to Cm missed by up to 1 eV per atom.", "A label such as S1 counts that element's sites, in the structure's order.", "Our list of phases has no other structure of this formula, so none was compared.", "r²SCAN leaves the 4f electron of trivalent Ce at the Fermi level, which can make an insulator a metal. A partly filled 4f shell has several states in r²SCAN, and a calculation can end in one that is up to 0.1 eV per atom above the lowest.", "A partly filled 5f shell has several states in r²SCAN, and a calculation can end in one that is up to 0.1 eV per atom above the lowest, with another gap and another ranking of the magnetic orders.", "The moments on neptunium are the spins alone, without the orbital moment, which opposes the spin and is usually as large or larger. The real moments on neptunium, and their order, may be quite different, or they may vanish.", "Neptunium has no stable isotope, so this crystal is radioactive.", "r²SCAN can give a metal moments that are too large, or that the real one lacks, and can choose the wrong order.", "The moment on Ce is the spin alone, without the orbital moment, which opposes the spin and is usually larger."], "caution": "Some of these results are doubtful; see the notes after them.", "values": {"formation_energy_eV_per_atom": -1.717, "energy_above_hull_meV_per_atom": 79, "cohesive_energy_eV_per_atom": 5.26, "band_gap_eV": 0.0, "states_at_fermi_level_per_eV_per_atom": 0.34, "unenhanced_sommerfeld_coefficient_mJ_per_K2_per_mol_of_atoms": 0.81, "density_g_per_cm3": 6.57, "volume_Å3_per_atom": 20.36, "magnetic_order": "antiferromagnetic", "kind_of_order_is_decided_in_this_method": true, "net_moment_μB_per_formula_unit": 0.0, "formation_energy_with_spin_orbit_eV_per_atom": -1.693, "band_gap_with_spin_orbit_eV": 0.0, "states_at_fermi_level_with_spin_orbit_per_eV_per_atom": 0.37, "dimensions_of_bonding": 3, "is_polar": false, "nearest_neighbours_Å": {"Ni–S": 2.16, "Np–S": 2.77, "Ce–S": 2.8}, "neighbours": {"Ce": "8 S at 2.80 to 3.06 Å", "Ni": "4 S (2 at 2.16, 1 at 2.20 and 1 at 2.24 Å) and 1 Np at 3.17 Å [NiS₄, with angles of 87, 111, 113 and 118°]", "Np": "8 S at 2.77 to 3.08 Å and 1 Ni at 3.17 Å", "S1": "1 Ni at 2.20 Å, 3 Np (1 at 2.77 and 2 at 3.08 Å) and 1 Ce at 2.81 Å", "S2": "1 Ni at 2.24 Å, 1 Np at 2.78 Å and 3 Ce (1 at 2.80 and 2 at 3.06 Å)", "S3": "1 Ni at 2.16 Å, 2 Np at 2.90 and 2.91 Å and 2 Ce at 2.96 and 2.97 Å"}, "shortest_distances_of_other_pairs_Å": {"Ce–Ni": 3.52, "Ce–Np": 3.92}, "lowest_mixture_of_other_formulas": [{"formula": "Ce2NpS5", "space_group": "Pnma", "share_of_atoms": 0.381, "formation_energy_eV_per_atom": -2.264, "structure_is_by_analogy": true}, {"formula": "CeNp2S5", "space_group": "Pna2_1", "share_of_atoms": 0.381, "formation_energy_eV_per_atom": -2.18, "structure_is_by_analogy": true}, {"formula": "Ni3S2", "space_group": "R32", "share_of_atoms": 0.238, "formation_energy_eV_per_atom": -0.432, "structure_is_from": "the Materials Project"}], "energy_above_that_mixture_meV_per_atom": 79}, "structure": {"cell": {"a": 6.535, "b": 5.776, "c": 7.895, "beta": 107.02}, "sites": [["Ce", "2e", 0.2317, 0.25, 0.4324], ["Ni", "2e", 0.7418, 0.25, 0.8161], ["Np", "2e", 0.2497, 0.25, 0.9411], ["S", "2e", 0.9226, 0.25, 0.0991], ["S", "2e", 0.928, 0.25, 0.6194], ["S", "4f", 0.4907, 0.5061, 0.7473]], "relaxed_in": "r²SCAN", "before_relaxation": {"source": "a calculated one from the Alexandria database", "left_out_as_compressed": true, "compared_with": "the relaxed cell, which is over 3% larger"}}, "notes_on_the_results": {"notes": ["The states at the Fermi level are averaged over about 0.1 eV. Its bands overlap so little that this average may be what gives it most of them, so they and the Sommerfeld coefficient are only rough.", "Through its 8 S, Ce shares faces with 2 Np, edges with 4 Ce, 3 Ni and 2 Np, and corners with 2 Ce, 2 Ni and 4 Np. Through its 4 S, Ni shares edges with 3 Ce and 4 Np, and corners with 2 Ce. Through its 8 S, Np shares faces with 2 Ce, edges with 2 Ce, 4 Ni and 4 Np, and corners with 4 Ce and 2 Np.", "The formation energy is relative to fcc Ce, ferromagnetic fcc Ni, α-Np and orthorhombic S₈.", "In its magnetic order, a distortion strains the crystal by up to 0.4% and shifts atoms by up to 0.05 Å, which is averaged out in the structure that is given. Before that averaging, Np has 8 S at 2.77 to 3.14 Å.", "Any gap is under 0.05 eV, as the valence and conduction bands touch or nearly do. They are at most 0.04 eV apart. r²SCAN puts the filled 5f levels of neptunium too high and the empty ones too low, which can close a gap."]}, "run_times": {"relaxation_and_ground_state": ["The learned potential PET-OMat, first guess at the structure, which DFT may not use (14 atoms): 15 s on 4 vCPUs (AMD EPYC).", "r²SCAN single point (14 atoms, 36 k-points, spin-polarised): 88 s on 4 vCPUs (AMD EPYC).", "r²SCAN single point, 49 runs (spin-polarised): from 36 s (14 atoms, 160 k-points, light settings) to 60 min (28 atoms, 90 k-points, light settings) on 16 vCPUs, summing to 7.6 h.", "r²SCAN single point, 4 runs (28 atoms, spin-polarised): from 46 min to 1.7 h (both of those: 192 k-points) on 32 vCPUs, summing to 4.6 h.", "r²SCAN relaxation, 3 runs (14 atoms, spin-polarised): from 11 min to 28 min (both of those: 150 k-points, 11 steps) on 16 vCPUs (Intel Xeon), summing to 53 min.", "r²SCAN relaxation, 4 runs (28 atoms, spin-polarised): from 59 min (75 k-points, 11 steps) to 2.9 h (192 k-points, 7 steps) on 32 vCPUs, summing to 6.5 h.", "r²SCAN single point, with its SCF unconverged, 5 runs (28 atoms, spin-polarised): from 6.5 min (80 k-points, light settings) to 19 min (192 k-points) on 16 vCPUs, summing to 65 min.", "r²SCAN relaxation, with its SCF unconverged, 6 runs (28 atoms, spin-polarised): from 5.5 min (75 k-points) to 24 min (192 k-points) on 16 vCPUs (Intel Xeon), summing to 80 min.", "r²SCAN relaxation, with its SCF unconverged (28 atoms, 75 k-points, spin-polarised): 61 min on 32 vCPUs (AMD EPYC).", "r²SCAN single point with band energies, with its SCF unconverged (28 atoms, 192 k-points, bands at 238 k-points, spin-polarised): 36 min on 16 vCPUs (Intel Xeon).", "r²SCAN single point with band energies (28 atoms, 192 k-points, bands at 238 k-points, spin-polarised): 47 min on 16 vCPUs (Intel Xeon).", "r²SCAN single point with density of states (28 atoms, 40 k-points, 320-point k-mesh for the density of states, spin-polarised): 18 min on 16 vCPUs (Intel Xeon).", "r²SCAN+SOC single point with density of states, with its SCF unconverged (28 atoms, 40 k-points, 320-point k-mesh for the density of states): 61 min on 16 vCPUs (Intel Xeon).", "r²SCAN+SOC single point with density of states (28 atoms, 40 k-points, 320-point k-mesh for the density of states): 4.4 h on 32 vCPUs (Intel Xeon).", "Together these used 745 vCPU-hours."]}}